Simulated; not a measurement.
{"formula": "InN", "space_group": "P6_3mc", "property": "a dopant's or impurity's charge states, levels and formation energy", "of": {"defect": "Cd on In's site"}, "series": ["Guests on In's site in InN (P6_3mc)", "Cd on In's site in different crystals"], "results": {"r²SCAN": {"method": {"name": "r²SCAN supercell at one k-point, searched from several starting structures in PBEsol, corrected for its size, and set against HSE06's band edges, with the energies of the states that are stable or nearly so from a larger supercell of 140 atoms at four k-points", "program": "VASP 6.6.1 for the supercells and the alignment of the band edges, and our DFT code for the host's permittivities, gap in HSE06 and competing phases, with our own scripts for the search, the relaxations and the size correction", "known_error": "As it's run here, 23 levels of single acceptors were 0.20 eV from measured ones on average, or 48% of their mean depth, and mostly too deep. It gave no value for 1 more, which may be the harder ones. For impurities of all sorts it missed our pass mark in Ge, since it lacked over a fifth of the levels and it often mistook the change from one guest to another: 29 levels were 24% of the gap off on average, and mostly too high. The tests of the method as it's run here weren't blind: the calculation, and our rules for which values count, were refined after results on those cases had been seen, though nothing was fitted to them. With earlier builds and no larger supercell, a blind test missed our pass mark on 15 acceptors, whose depths were 0.20 eV from measured ones on average (75% of the mean depth), and mostly too large. Localised holes have come out as much as 0.8 eV too deep, which for Zn in Ga₂O₃ was 108% of the measured depth. Formation energies were checked only for 8 interstitial 3d metals in Si, and were 0.43 eV (16%) from measured ones on average, and mostly too low.", "formation_energies": "They are VASP's, all lowered by 0.02 eV, which is our DFT code's difference from it on single points at a charge of −1, each with its own elements. That is because VASP's PAW files here are lighter."}, "values": {"host_band_gap_in_HSE06_eV": 0.68, "stable_charges": [0, -1], "further_charges_may_be_stable": true, "transition_levels": [{"charges": "0/-1", "above_valence_band_eV": null, "below_conduction_band_eV": null}], "formation_energy_with_fermi_level_at_valence_band_top_eV": {"0": null, "-1": 3.01}, "formation_energy_with_fermi_level_in_mid_gap_eV": null, "growth_for_these_energies": {"chemical_potentials_from_elements_at_0_K_eV": {"Cd": 0.0, "In": 0.0}, "in_equilibrium_with": ["elemental Cd", "elemental In"]}, "unpaired_electrons": {"0": 1, "-1": 0}}, "bader_charges": {"method": "Bader's partition of r²SCAN's density in our DFT code, on VASP's structures and spins, in units of e. They are usually much smaller than formal charges.", "by_the_cell's_charge": {"−1": {"guest": 0.99, "atom_that_it_replaces": 1.55, "nearest_neighbours": [{"element": "N", "count": 4, "mean_charge": -1.53, "in_the_perfect_crystal": -1.55}]}}}, "second_code": {"method": "Our DFT code repeated the stable states in r²SCAN as single points on VASP's structures and spins, with its own PAW files and its own energies of the elements. It then searched each for a lower electronic state, with the spin free and the atoms held. The structures, the band edges, any change in a larger supercell and any hydrogen-like estimate are taken from the first calculation, so those aren't checked. For a localised carrier only the closed shell at its structure was repeated, since its energy is taken from that.", "search_by_charge": {"−1": "It found no state more than 0.05 eV lower."}}}, "HSE06": {"method": {"name": "HSE06 supercell at one k-point, with the atoms relaxed from where r²SCAN left them after a search in PBEsol, and corrected for its size, with r²SCAN's changes of energy in a larger supercell of 140 atoms at four k-points", "program": "Our DFT code, after the semilocal runs in VASP 6.6.1, with our own scripts for the search, the relaxations and the size correction", "known_error": "As it's run here, 22 levels of single acceptors were 0.12 eV from measured ones on average, or 29% of their mean depth. It gave no value for 2 more, which may be the harder ones. For impurities of all sorts it missed our pass mark in Ge, since it lacked over a fifth of the levels and it often mistook the change from one guest to another: 30 levels were 24% of the gap off on average, and mostly too high. The tests of the method as it's run here weren't blind: the calculation, and our rules for which values count, were refined after results on those cases had been seen, though nothing was fitted to them. It usually binds a localised hole less deeply than the study in r²SCAN does."}, "values": {"host_band_gap_eV": 0.68, "stable_charges": [0, -1], "further_charges_may_be_stable": true, "transition_levels": [{"charges": "0/-1", "above_valence_band_eV": 0.29, "below_conduction_band_eV": 0.39}]}}, "DD-RSH-CAM": {"method": {"name": "DD-RSH-CAM supercell at one k-point, with the atoms relaxed from where r²SCAN left them after a search in PBEsol, and from its own state with a further hole, and corrected for its size, with r²SCAN's changes of energy in a larger supercell of 140 atoms at four k-points", "program": "Our DFT code, after the semilocal runs in VASP 6.6.1, with our own scripts for the search, the relaxations and the size correction", "known_error": "As it's run here, 20 levels of single acceptors were 0.53 eV from measured ones on average, or 122% of their mean depth, and mostly too deep. We count that as a miss. It gave no value for 4 more, which may be the harder ones. For impurities of all sorts it missed our pass mark in Ge, since it lacked over a fifth of the levels and it often mistook the change from one guest to another: 30 levels were 23% of the gap off on average, and mostly too high. The tests of the method as it's run here weren't blind: the calculation, and our rules for which values count, were refined after results on those cases had been seen, though nothing was fitted to them. Localised holes have come out over 1 eV too deep, which for Li in MgO is over 150% of the measured depth."}, "values": {"host_band_gap_eV": 0.68, "stable_charges": [1, 0, -1], "further_charges_may_be_stable": true, "transition_levels": [{"charges": "+1/0", "above_valence_band_eV": 0.13, "below_conduction_band_eV": 0.55}, {"charges": "0/-1", "above_valence_band_eV": 0.53, "below_conduction_band_eV": 0.15}]}}}, "formation_energy_from_the_elements_in_mid_gap": {"about": "The guest comes from its element at 0 K, and any atom that it replaces returns to its own, so no compound limits their chemical potentials. The Fermi level is in the middle of HSE06's gap, and each method has its own lowest charge there. The elements have r²SCAN's structures and magnetic orders in each method, but for weak moments and moves worth under 0.05 eV, and any change that r²SCAN found in a larger supercell is added in each, unless the notes on HSE06 say otherwise. Unless it's noted otherwise, the r²SCAN and rev-vdW-DF2 values are VASP's, shifted by our DFT code's difference from it on single points in r²SCAN. The HSE06 value comes from the same code and supercells as its levels, with no dispersion forces. The rev-vdW-DF2 value comes from single points in VASP on r²SCAN's structures and spins, at each charge within 0.5 eV of the lowest in r²SCAN. HSE06's and rev-vdW-DF2's formation energies haven't been checked against measurements.", "r²SCAN": {"no_value": "It isn't settled in this method."}, "HSE06": {"program": "our DFT code", "charge": -1, "energy_eV": 2.62, "by_charge_with_fermi_level_at_valence_band_top_eV": {"0": 2.67, "−1": 2.96}}, "rev-vdW-DF2": {"no_value": "It isn't settled in this method."}}, "explaining_quantities": {"about": "These are for the first supercell, and the charges that came out stable, except those whose energy is only an estimate. Each functional relaxes from the last one's structure, and stops once it's predicted to gain under 8 meV more (16 in r²SCAN, after its first step), so distances may be a few hundredths of an Å off its own minimum, or still the last one's. One k-point can split bonds that should be equal, by as much as 6% for a soft centre in a narrow gap, and so a splitting of that size doesn't show a real distortion. A guest's move off its site may be false too. Orbitals are Kohn–Sham ones at the supercell's one k-point, which misses the band edges, and count from that functional's own valence-band top with no correction for the cell's charge, so they aren't transition levels. The nearest atoms needn't all be bonded.", "host_band_edges_on_r²SCAN's_structure_with_the_mean_potentials_aligned": {"r²SCAN": {"valence_band_top_eV": 0.0, "conduction_band_bottom_eV": 0.08}, "HSE06": {"valence_band_top_eV": -0.49, "conduction_band_bottom_eV": 0.19}}, "host_static_permittivity_in_HSE06_principal_values": [12.0, 12.0, 13.5], "r²SCAN": {"moments_and_shares": "within VASP's atomic spheres", "nearest_atoms_of_the_replaced_atom_Å": {"N": [2.16, 2.16, 2.16, 2.17]}, "by_charge": {"0": {"is_settled": false, "nearest_atoms_Å": {"N": [2.23, 2.24, 2.24, 2.29]}, "guest_off_its_site_Å": 0.04, "largest_move_of_a_host_atom_Å": 0.09, "percent_of_the_trapped_carrier_on_the_guest": 7}, "-1": {"nearest_atoms_Å": {"N": [2.25, 2.25, 2.25, 2.26]}, "guest_off_its_site_Å": 0.01, "largest_move_of_a_host_atom_Å": 0.1, "the_cell's_moment_μB": 0, "highest_filled_orbital": {"eV": 0.1, "percent_on_the_guest": 5}, "lowest_empty_orbital": {"eV": 1.45, "percent_on_the_guest": 1}}}}, "HSE06": {"moments_and_shares": "Hirshfeld's and Voronoi's, in our DFT code", "nearest_atoms_of_the_replaced_atom_Å": {"N": [2.16, 2.16, 2.16, 2.17]}, "by_charge": {"0": {"nearest_atoms_Å": {"N": [2.22, 2.23, 2.24, 2.32]}, "guest_off_its_site_Å": 0.05, "largest_move_of_a_host_atom_Å": 0.11, "the_cell's_moment_μB": 1, "moment_on_the_guest_μB": 0.04, "highest_filled_orbital": {"eV": -0.12, "percent_on_the_guest": 2}, "lowest_empty_orbital": {"eV": 0.59, "percent_on_the_guest": 6}}, "-1": {"no_atom_moved_in_this_functional": true, "nearest_atoms_Å": {"N": [2.25, 2.25, 2.25, 2.26]}, "guest_off_its_site_Å": 0.01, "largest_move_of_a_host_atom_Å": 0.1, "the_cell's_moment_μB": 0, "highest_filled_orbital": {"eV": 0.04, "percent_on_the_guest": 4}, "lowest_empty_orbital": {"eV": 2.05, "percent_on_the_guest": 1}}}}, "DD-RSH-CAM": {"moments_and_shares": "Hirshfeld's and Voronoi's, in our DFT code", "nearest_atoms_of_the_replaced_atom_Å": {"N": [2.16, 2.16, 2.16, 2.17]}, "by_charge": {"+1": {"nearest_atoms_Å": {"N": [2.16, 2.17, 2.36, 2.48]}, "guest_off_its_site_Å": 0.17, "largest_move_of_a_host_atom_Å": 0.18, "the_cell's_moment_μB": 2, "moment_on_the_guest_μB": 0.07, "highest_filled_orbital": {"eV": -0.24, "percent_on_the_guest": 1}, "lowest_empty_orbital": {"eV": 0.98, "percent_on_the_guest": 8}}, "0": {"nearest_atoms_Å": {"N": [2.21, 2.22, 2.23, 2.41]}, "guest_off_its_site_Å": 0.09, "the_cell's_moment_μB": 1, "moment_on_the_guest_μB": 0.04, "highest_filled_orbital": {"eV": -0.13, "percent_on_the_guest": 2}, "lowest_empty_orbital": {"eV": 1.29, "percent_on_the_guest": 7}}, "-1": {"no_atom_moved_in_this_functional": true, "nearest_atoms_Å": {"N": [2.25, 2.25, 2.25, 2.26]}, "guest_off_its_site_Å": 0.01, "largest_move_of_a_host_atom_Å": 0.1, "the_cell's_moment_μB": 0, "highest_filled_orbital": {"eV": 0.01, "percent_on_the_guest": 3}, "lowest_empty_orbital": {"eV": 2.22, "percent_on_the_guest": 1}}}}}, "structure": {"host": {"relaxed_in": "r²SCAN", "relaxed_by": "our DFT code", "cell": {"a": 3.547, "c": 5.722}, "sites": [["In", "2b", "1/3", "2/3", 0], ["N", "2b", "1/3", "2/3", 0.3794]], "starting_structure": "a measured one from the Crystallography Open Database"}, "defect_in_r²SCAN": {"supercell_vectors_Å": [[10.642, 0.0, 0.0], [5.321, 9.217, 0.0], [0.0, 0.0, 11.444]], "the_16_nearest_atoms_from_the_guest_by_charge_Å": {"0, not settled": [["N", -0.04, 2.1, -0.74], ["N", 1.81, -1.09, -0.74], ["N", -0.04, -0.03, 2.24], ["N", -1.87, -1.09, -0.75], ["In", -0.04, 2.02, 2.84], ["In", 1.73, -1.05, 2.85], ["In", 1.74, 3.05, -0.02], ["In", 3.51, -0.02, -0.01], ["In", -0.04, 2.03, -2.88], ["In", 1.74, -1.06, -2.89], ["In", -1.81, -1.05, 2.85], ["In", -1.8, 3.06, -0.02], ["In", 1.75, -3.09, -0.01], ["In", -3.57, 0.0, -0.01], ["In", -1.8, -1.05, -2.9], ["In", -1.79, -3.1, -0.01]], "-1": [["N", 0.0, 2.13, -0.73], ["N", 1.84, -1.07, -0.73], ["N", -1.84, -1.06, -0.73], ["N", -0.01, -0.01, 2.26], ["In", -0.01, 2.03, 2.85], ["In", 1.76, -1.03, 2.85], ["In", -1.78, -1.03, 2.85], ["In", 1.76, -1.03, -2.87], ["In", -0.01, 2.04, -2.86], ["In", -1.78, -1.03, -2.86], ["In", 1.76, 3.07, -0.02], ["In", 3.54, -0.01, -0.02], ["In", -1.77, 3.07, -0.02], ["In", 1.77, -3.06, -0.02], ["In", -1.78, -3.06, -0.02], ["In", -3.54, -0.01, -0.02]]}}}, "notes": {"on all the methods": ["Charges from +1 to −1 were calculated, in a supercell of 72 atoms whose images lie 10.6 Å apart. There, at one mean-value k-point, away from Γ, VASP relaxed 23 defect structures with PBEsol, and then, with r²SCAN, the best at each charge that the defect held. A relaxation stops, often at its first step in the second functional, once it is predicted to gain under 4 meV more in the first or 8 meV in the second (16 after its first step), and that gain is counted. One that runs out of steps may have up to 50 meV left. The size correction (after Kumagai and Oba) uses a static permittivity of 12.0 to 13.5 by axis, from our DFT code's perturbation theory with HSE06. That permittivity may not be converged. Of the structures in PBEsol, 12 began from random distortions, at charges of +1, 0 and −1. Where PBEsol left other forms near the best there, the lowest few were relaxed in r²SCAN too. That stage found no clearly lower state that is counted.", "Only the nearest neighbours are listed, so longer bonds may be left out.", "Every value leaves out spin–orbit coupling.", "The host was relaxed with its symmetry kept. On a coarser k-mesh that both codes took, VASP's gap with the supercell's PAW files differs from our DFT code's in HSE06 by −0.010 eV (−1.4%), and in DD-RSH-CAM by +0.002 eV (+0.3%).", "DD-RSH-CAM's share of exact exchange comes from the electronic permittivity in HSE06, since r²SCAN nearly closes the gap, and wasn't made self-consistent. Fitted to the screening in the random-phase approximation on r²SCAN's bands, its inverse range is 1.35 Å⁻¹.", "The search can still miss a lower structure. In 91 settled defects of a random sample, twelve further random starting structures at each charge that they held lowered the least energy at some Fermi level by over 0.1 eV in 11, in r²SCAN's first supercell. The median of those falls was 0.4 eV (17% of the gap), and the largest 1.9 eV. Counting unstable charges too, 27 of 424 states fell by over 0.1 eV. This record's values include no such further random structures.", "To scale any error here, 0.1 eV is 15% of this crystal's gap in HSE06. The tests and other runs of ours that the methods' notes cite mostly used earlier builds of the programs."], "on r²SCAN": ["Aligned by the mean electrostatic potential, HSE06's valence-band top lies 0.49 eV below r²SCAN's, and its conduction-band bottom 0.11 eV above r²SCAN's, whose gap is 0.08 eV with the supercell's settings. Unless it is said below, a deep level stays put while those edges move, so its depth changes by that edge's shift.", "With r²SCAN, VASP also relaxed the states that are stable or nearly so in a larger supercell, of 140 atoms whose images lie 13.6 Å apart, and corrected them likewise. That changed their energies by +0.06 eV at 0 and −0.04 eV at −1. In that cell they and the perfect crystal were last relaxed with four k-points in place of one, which by itself changed their energies by up to 0.01 eV, except that a state with a trapped or a widely spread carrier kept one, and takes that change from a state without it. One more state was run in that cell, but at a charge of 0, a carrier that was held in the first cell didn't stay localised there by our test, which can be too strict, so its energy is less sure. In the larger cell the trapped hole spread out. So it isn't settled that the hole traps itself, and its trapped structure may come from the first cell's small size. The results include those changes, while the structures and the relaxation that follows a capture are the first cell's. Any other charge takes the change of the nearest one that was repeated. Counting from the valence-band top, the first cell alone gave (0/−1) at 0.46 eV. Not all of that is settled.", "It isn't known whether the defect can turn positive.", "At a charge of −1, it has 4 N at 2.25 Å, where In had 4 N at 2.16 Å. At a charge of 0 the defect has the localised hole. 23% of its orbital is on one N, with 31% in all on four more N and 7% on one Cd nearby. The first N's 3 bonds to In, of 2.13 Å, lengthen by 0.02 Å, and its bond to Cd, of 2.25 Å, lengthens by 0.04 Å.", "By these energies the crystal can't form from N₂ at 1000 K and 1 bar (−1.03 eV for N), so the growth that needs the least of that gas is taken, whether or not it is the best.", "The following capture's numbers are only for information, and aren't settled, since the energy of one of its two charges isn't. At a charge of 0 the defect can capture an electron from the conduction-band bottom, which frees 0.22 eV. The atoms then move, by 0.9 amu^½ Å in mass-weighted distance, and give 0.16 eV to phonons, so the emission peaks at 0.06 eV. Of that relaxation, 0.09 eV is the correction for the cell's size, mostly for the ions' polarisation beyond it. The motion and its forces are only those within the cell. They relax too little within the cell for the phonons' energy to be told from noise, but by a classical estimate the band is 0.21 eV wide at half its height at 300 K. As it came, that energy is 49 meV, for a Huang–Rhys factor of 3.3, which is only for information. The two states' parabolas cross 0.01 eV up, which is the classical barrier to capture without light. Any error in HSE06's gap passes into these energies.", "At a charge of 0 the hole was trapped only in the first supercell, so it may be shallow, and that charge's energy and levels aren't settled.", "These numbers aren't settled, and are only for information. With the Fermi level at the valence-band top, the formation energy came out at 2.55 eV at a charge of 0. A localised carrier's energy is from an orbital of the distorted cell without it, and moves with its band edge from r²SCAN to HSE06. Counted from the valence-band top, the runs put the level (0/−1) at 0.46 eV. In mid-gap the formation energy came out at 2.55 eV.", "The chemical potentials rest on energies at 0 K in r²SCAN, by our DFT code, of the elements, the host and any competing phases, each relaxed within its symmetry and searched for lower magnetic states in small cells. Those phases were picked from lists of known and predicted crystals by earlier calculations and learned potentials' estimates, so one may have been missed. Unmeasured cells that seem to be only the host with a little of the guest weren't counted."], "on HSE06": ["Our DFT code then relaxed the perfect cell and four of the defect's structures in HSE06, on the same lattice. The perfect cell's atoms hardly moved. The valence-band top and the gap of 0.68 eV are HSE06's by our DFT code for the crystal's own cell, whose atoms were relaxed likewise, but on a k-mesh and with its symmetry kept. That hardly changed the gap.", "At each structure's end our DFT code searched for a lower electronic state, with the net spin free. The atoms were held in that search, so it can miss a state that is lower only once they have moved. For the states that count it found none more than 0.03 eV lower.", "With r²SCAN, VASP also relaxed the states that are stable or nearly so in a larger supercell, of 140 atoms whose images lie 13.6 Å apart, and corrected them likewise. That changed their energies by +0.06 eV at 0 and −0.04 eV at −1. In that cell they and the perfect crystal were last relaxed with four k-points in place of one, which by itself changed their energies by up to 0.01 eV, except that a state with a trapped or a widely spread carrier kept one, and takes that change from a state without it. One more state was run in that cell, but at a charge of 0, a carrier that was held in the first cell didn't stay localised there by our test, which can be too strict, so its energy is less sure. HSE06 wasn't run in that cell, and its energies at those charges are given the same changes. Any other charge takes the change of the nearest one that was repeated.", "As the Fermi level rises through the gap, the defect's charge goes from 0 to −1. (0/−1) lies 0.29 eV above the valence-band top and 0.39 eV below the conduction-band bottom. No positive state was found to be stable in the gap (but no starting structure put a second hole into the first one's distortion).", "Counting from the valence-band top, the study from r²SCAN's energies, in the same gap, has (0/−1) at 0.46 eV. That study's energy at a charge of 0 isn't plain r²SCAN's, whose self-interaction tends to spread a carrier. The trapped hole's energy is taken from its orbital, as calculated in the same structure without that carrier. Not all of that study's levels are settled.", "At a charge of −1, it has 4 N at 2.25 Å, where In had 4 N at 2.16 Å. At a charge of 0, with one unpaired electron and 42% of the atoms' spin on one N, it has 4 N at 2.22 to 2.32 Å, where In had 4 N at 2.16 Å.", "The defect's own relaxation in HSE06 gained 0.02 eV at 0 and 0.00 eV at −1. With self-interaction taken out, the study in r²SCAN traps a hole 0.46 eV from the valence-band top, at a charge of 0. Methods can differ by half an eV or more on such a carrier, even on one structure.", "At a charge of 0 the defect can capture an electron from the conduction-band bottom, which frees 0.39 eV. The atoms then move, by 1.2 amu^½ Å in mass-weighted distance, and give 0.23 eV to phonons, so the emission peaks at 0.16 eV. Of that relaxation, 0.10 eV is the correction for the cell's size, mostly for the ions' polarisation beyond it. The motion and its forces are only those within the cell. By the forces that set off that motion, the phonons' mean energy is 46 meV, and so the Huang–Rhys factor is 5.0. That makes the band 0.24 eV wide at half its height in the cold, and 0.29 eV at 300 K. The two states' parabolas cross 0.03 eV up, which is the classical barrier to capture without light. Any error in HSE06's gap passes into these energies. Stiff modes rule the phonons' mean energy, so the Huang–Rhys factor is a lower bound. By these energies so much of what the capture frees goes to phonons that it would hardly give light, so its peak and width are only for information. This hybrid's light, as it's calculated here, wasn't checked against measurement. In r²SCAN a carrier at a charge of 0 didn't stay localised in the larger supercell. The hybrid wasn't run there, so the first cell's small size may be what holds its own, and this capture's numbers are less sure. This capture's relaxation rests on one k-point in the first supercell, and has no usable check on more. ", "These further numbers aren't settled. A state at a charge of +1 isn't counted, since a carrier is held only weakly or loosely, and a distortion that wasn't calculated might trap it. If it is counted, then by HSE06's own states, at +1, 0 and −1, the uncounted state at a charge of +1 misses being stable by 0.07 eV. The energy of so spread a hole depends on the cell. At its one k-point, the perfect crystal's highest filled level lies 0.17 eV below the valence-band top, and the hole gains up to 0.12 eV by exchange with itself.", "The search can miss holes that are trapped on separate anions, and the hybrid was given a further start for them only where its notes say so, on one choice of atoms. So a state with several holes may lie lower than any here, by some tenths of an eV or more, which would move or add levels on the valence band's side."], "on DD-RSH-CAM": ["Our DFT code then relaxed the perfect cell and five of the defect's structures in DD-RSH-CAM, on the same lattice. The perfect cell's atoms hardly moved. The valence-band top and the gap of 0.68 eV are DD-RSH-CAM's by our DFT code for the crystal's own cell, whose atoms were relaxed likewise, but on a k-mesh and with its symmetry kept. That hardly changed the gap. DD-RSH-CAM's share of exact exchange falls from 100% at short range to 14% at long range, which is the inverse of the crystal's electronic permittivity, and is half way between at 0.4 Å.", "At each structure's end our DFT code searched for a lower electronic state, with the net spin free. The atoms were held in that search, so it can miss a state that is lower only once they have moved. For the states that count it found none more than 0.03 eV lower.", "At a charge of +1 the defect was also relaxed from this hybrid's state at a charge of 0, with a further hole put on another N nearby, which gave the state that counts, whose gain on relaxing is from there. It takes the larger supercell's change at 0, whatever is said of its own charge.", "With r²SCAN, VASP also relaxed the states that are stable or nearly so in a larger supercell, of 140 atoms whose images lie 13.6 Å apart, and corrected them likewise. That changed their energies by +0.06 eV at 0 and −0.04 eV at −1. In that cell they and the perfect crystal were last relaxed with four k-points in place of one, which by itself changed their energies by up to 0.01 eV, except that a state with a trapped or a widely spread carrier kept one, and takes that change from a state without it. One more state was run in that cell, but at a charge of 0, a carrier that was held in the first cell didn't stay localised there by our test, which can be too strict, so its energy is less sure. DD-RSH-CAM wasn't run in that cell, and its energies at those charges are given the same changes. Any other charge takes the change of the nearest one that was repeated.", "As the Fermi level rises through the gap, the defect's charge goes from +1 to 0, then −1. (+1/0) lies 0.13 eV above the valence-band top and 0.55 eV below the conduction-band bottom. (0/−1) lies 0.53 eV above the valence-band top and 0.15 eV below the conduction-band bottom.", "Counting from the valence-band top, the study from r²SCAN's energies, in HSE06's gap of 0.7 eV, has (0/−1) at 0.46 eV. That puts (0/−1) 0.22 eV below HSE06's conduction-band bottom. That study's energy at a charge of 0 isn't plain r²SCAN's, whose self-interaction tends to spread a carrier. The trapped hole's energy is taken from its orbital, as calculated in the same structure without that carrier. Not all of that study's levels are settled.", "At a charge of −1, it has 4 N at 2.25 Å, where In had 4 N at 2.16 Å. At a charge of 0, with one unpaired electron and 57% of the atoms' spin on one N, it has 4 N at 2.21 to 2.41 Å, where In had 4 N at 2.16 Å. At a charge of +1, with two unpaired electrons and 57% of the atoms' spin on two N, it has 4 N at 2.16 to 2.48 Å, where In had 4 N at 2.16 Å.", "The defect's own relaxation in DD-RSH-CAM gained 0.39 eV at +1, 0.07 eV at 0 and 0.00 eV at −1. With self-interaction taken out, the study in r²SCAN traps a hole 0.46 eV from the valence-band top, at a charge of 0. Methods can differ by half an eV or more on such a carrier, even on one structure.", "The search can miss holes that are trapped on separate anions, and the hybrid was given a further start for them only where its notes say so, on one choice of atoms. So a state with several holes may lie lower than any here, by some tenths of an eV or more, which would move or add levels on the valence band's side.", "A further hole began with its spin parallel to the others. "]}, "run_times": ["HSE06 single point, with a search for lower states, in our DFT code, 2 runs (72 atoms): 283 to 365 s each on 8 vCPUs (AMD EPYC, Intel Xeon).", "HSE06 relaxation, with a search for lower states, in our DFT code, 5 runs (72 atoms): 118 to 3,310 s each on 8 vCPUs (AMD EPYC, Intel Xeon).", "HSE06 band edges of the host in our DFT code (4 atoms): 7 s on 16 vCPUs (AMD EPYC).", "HSE06 relaxation of the host's own cell in our DFT code (4 atoms): 11 s on 8 vCPUs (AMD EPYC).", "DD-RSH-CAM single point, with a search for lower states, in our DFT code (72 atoms): 389 s on 8 vCPUs (AMD EPYC).", "DD-RSH-CAM relaxation, with a search for lower states, in our DFT code, 6 runs (72 atoms): 257 to 3,588 s each on 8 vCPUs (AMD EPYC, Intel Xeon).", "DD-RSH-CAM band edges of the host in our DFT code, 2 runs (4 atoms): 10 to 19 s each on 16 vCPUs (AMD EPYC, Intel Xeon).", "DD-RSH-CAM relaxation of the host's own cell in our DFT code (4 atoms): 12 s on 8 vCPUs (AMD EPYC).", "HSE06 single point of a reference in our DFT code, 2 runs (1 to 2 atoms): 24 to 33 s each on 8 vCPUs (AMD EPYC).", "r²SCAN single point, with a search for lower states, in our DFT code, 3 runs (72 atoms): 39 to 137 s each on 8 vCPUs (AMD EPYC, Intel Xeon).", "r²SCAN single point of a reference in our DFT code, 2 runs (1 to 2 atoms): 4 to 5 s each on 8 vCPUs (AMD EPYC)."]}